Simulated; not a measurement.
{"formula": "Sc3Sn7", "space_group": "Cmmm", "property": "Mössbauer parameters", "of": {"nucleus": "119Sn"}, "method": {"name": "r²SCAN", "program": "dft", "known_error": "In our tests its isomer shifts missed 27 measured ones by 0.12 mm/s on average, and its splittings were typically a quarter off, and too large for tin(II)."}, "notes": ["The parameters are for atoms at rest. Velocities are for the γ ray of 23.87 keV. The splitting has the sign of eQVzz, for the excited level's tabulated quadrupole moment Q of −132 mb (Stone, IAEA, INDC(NDS)-0833, 2021). A site's number counts its element's sites in the structure's order.", "The isomer shift is against CaSnO₃ or SnO₂, from the density at the nucleus by a straight line that is fitted to the measured shifts of 27 sites. How well it ranks similar crystals hasn't been tested.", "Spin–orbit coupling is left out, which can move the gradients at and beside Sn. In our tests it moved some heavy elements' by next to nothing, and Bi's in Bi₂Se₃ by over half.", "The remaining notes are on the crystal's structure and ground state.", "r²SCAN puts grey tin, the reference for Sn, about 0.1 eV per atom too far below white tin, the metal (against the real difference in Mehl et al., arXiv:2010.07168). So a metal's formation energy can be about 0.1 eV too high for each Sn atom, as our fit to measured intermetallics also finds, with a wide scatter. That changes its energy above the hull only where elemental Sn is a competing phase."], "structure": {"cell": {"a": 4.317, "b": 25.698, "c": 4.317}, "sites": [["Sc", "2a", 0, 0, 0], ["Sc", "4i", 0, 0.1891, 0], ["Sn", "2c", 0.5, 0, 0.5], ["Sn", "4i", 0, 0.4018, 0], ["Sn", "4j", 0, 0.0986, 0.5], ["Sn", "4j", 0, 0.289, 0.5]], "relaxed_in": "r²SCAN", "starting_structure": "a calculated one from the Open Quantum Materials Database"}, "values": {"sites": {"Sn1": {"isomer_shift_mm_per_s": 2.59, "quadrupole_splitting_mm_per_s": -1.96, "Vzz_1e21_V_per_m2": 23.6, "asymmetry": 0.03, "Vzz_axis": "along b"}, "Sn2": {"isomer_shift_mm_per_s": 2.29, "quadrupole_splitting_mm_per_s": -0.94, "Vzz_1e21_V_per_m2": 11.1, "asymmetry": 0.36, "Vzz_axis": "along c"}, "Sn3": {"isomer_shift_mm_per_s": 2.29, "quadrupole_splitting_mm_per_s": -0.9, "Vzz_1e21_V_per_m2": 10.6, "asymmetry": 0.36, "Vzz_axis": "along a"}, "Sn4": {"isomer_shift_mm_per_s": 2.18, "quadrupole_splitting_mm_per_s": -1.5, "Vzz_1e21_V_per_m2": 17.1, "asymmetry": 0.6, "Vzz_axis": "along b"}}, "mean_isomer_shift_mm_per_s": 2.3}, "ground_state": {"method": "r²SCAN", "program": "dft", "energy_above_hull_meV_per_atom": 77, "magnetic_order": "none"}, "notes_on_the_results": {"notes": ["By Löwdin's projections, Sn1's valence shell holds 1.60 s and 2.61 p electrons, of which the p orbital along the axis of Vzz holds 0.66 electrons, and the two across it 0.97 each on average; Sn2's valence shell holds 1.50 s and 2.70 p electrons, of which the p orbital along the axis of Vzz holds 0.78 electrons, and the two across it 0.96 each on average; Sn4's valence shell holds 1.50 s and 2.89 p electrons, of which the p orbital along the axis of Vzz holds 0.81 electrons, and the two across it 1.04 each on average. These counts move charge from anions to cations, so they compare only between sites with like neighbours, and to about 0.03 electron. In our tests such counts followed large changes of a gradient, but not always those of about 10%. In a few test crystals an s electron was worth about +3.6 mm/s of shift, and a p electron −0.4.", "The remaining notes are on the crystal's structure and ground state.", "Another structure of this formula, one from OQMD in space group Cmmm too but with its atoms arranged differently, lies 33 meV per atom below the crystal."]}, "run_times": {"this_property": ["r²SCAN single point with electric field gradients, 2 runs (10 atoms): 17 s (810 k-points) and 18 s (1,760 k-points) on 16 vCPUs (AMD EPYC).", "r²SCAN single point (10 atoms, 480 k-points): 12 s on 16 vCPUs (AMD EPYC).", "Together these used 13 vCPU-minutes."]}}